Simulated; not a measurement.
{"formula": "HgIn4P4S", "space_group": "R3m", "property": "point defect", "of": {"defect": "C on P's site", "site": ["P", "3a", 0, 0, 0.2474]}, "method": {"name": "r²SCAN+rVV10 supercell at one k-point, searched from several starting structures in PBEsol, corrected for its size, and set against HSE06's band edges", "program": "VASP 6.6.1, with our DFT code for the band edges and the permittivity, and pydefect 0.10.1 for the correction", "known_error": "Twenty-four acceptors' levels were 0.26 eV from measured ones on average, and mostly too deep; formation energies were 0.5 eV off for Schottky and Frenkel pairs, nearly all in halides, and a like calculation of neutral oxygen vacancies was 0.8 eV off."}, "notes": ["Charges from +1 to −1 were calculated, in a supercell of 70 atoms whose images lie 11.0 Å apart. There, at one mean-value k-point, away from Γ, VASP relaxed twelve defect structures with PBEsol, and then, with r²SCAN+rVV10, the best at each charge that the defect held. A relaxation stops, often at its first step in the second functional, once it is predicted to gain under 4 meV more in the first or 8 meV in the second, and that gain is counted. One that runs out of steps may have up to 50 meV left. The size correction (after Kumagai and Oba) uses a static permittivity of 13.1 to 15.1 by axis. Of three sites it is on the one that is lowest at a charge of −1, by 0.23 and 0.41 eV in PBEsol. Its other charges were started only there, and on another site its levels may differ. Of the four sites that P has, only three were calculated.", "Only the nearest neighbours are listed, so longer bonds may be left out.", "The remaining notes are on the crystal's structure and ground state.", "Without spin–orbit coupling, a narrow gap in r²SCAN+rVV10 of a compound of Sb, Te, Hg or Tl can be too wide as well as too narrow."], "structure": {"cell": {"a": 4.158, "c": 51.099}, "sites": [["Hg", "3a", 0, 0, 0], ["In", "3a", 0, 0, 0.1974], ["In", "3a", 0, 0, 0.3976], ["In", "3a", 0, 0, 0.5969], ["In", "3a", 0, 0, 0.7975], ["P", "3a", 0, 0, 0.0481], ["P", "3a", 0, 0, 0.2474], ["P", "3a", 0, 0, 0.4477], ["P", "3a", 0, 0, 0.8475], ["S", "3a", 0, 0, 0.6455]], "relaxed_in": "r²SCAN+rVV10", "starting_structure": "a calculated one, made by putting other elements into a structure from the Materials Project or the Crystallography Open Database and relaxing it with the learned potential PET-OMat"}, "values": {"host_band_gap_eV": 1.17, "stable_charges": [0, -1], "transition_levels": [{"charges": "0/-1", "above_valence_band_eV": 0.04, "below_conduction_band_eV": 1.13, "kind": "shallow acceptor"}], "formation_energy_with_fermi_level_at_valence_band_top_eV": {"+1": 3.79, "0": 3.57, "-1": 3.6}, "formation_energy_with_fermi_level_in_mid_gap_eV": 3.02, "growth_for_these_energies": {"favours_the_defect": "most", "chemical_potentials_from_elements_at_0_K_eV": {"C": 0.0, "P": 0.0}, "in_equilibrium_with": ["the phases into which the crystal would decompose, in its place", "elemental C", "elemental P"]}}, "ground_state": {"method": "r²SCAN+rVV10", "program": "our DFT code", "energy_above_hull_meV_per_atom": 26, "magnetic_order": "none"}, "notes_on_the_results": {"notes": ["Aligned by the mean electrostatic potential, HSE06's valence-band top lies 0.24 eV below r²SCAN+rVV10's, and its conduction-band bottom 0.16 eV above r²SCAN+rVV10's, whose gap is 0.77 eV with the supercell's settings. These values leave out spin–orbit coupling, which narrows the ground state's gap by 0.04 eV. Unless it is said below, a deep level stays put while those edges move, so its depth changes by that edge's shift.", "The level (0/−1) is shallow: no deeper state of its hole was found by a search that began in PBEsol, and a hydrogen-like model with a calculated band mass of 0.54 free-electron masses binds it by roughly 0.035 eV. No positive state was found to be stable in the gap (though the crossing (+1/−1) lies only 0.10 eV inside the valence band).", "At a charge of −1, it has 4 In at 2.21 Å, where P had 4 In at 2.54 Å.", "At a charge of +1 it or the atoms near it can rearrange, but the best such structure that was found misses being stable by 0.23 eV where it comes nearest: it has 4 In at 2.17 to 2.20 Å, where P had 4 In at 2.54 Å, and 2 S atoms have moved 1.0 to 1.1 Å towards the defect's site, and two S have formed a bond of 2.10 Å.", "These energies put the crystal 26 meV per atom above its competing phases of other formulas, which is within the functional's error, so it is taken as level with them, which narrows the chemical potentials' range or fixes them."]}, "run_times": {"this_property": ["Our DFT code, r²SCAN single point, 2 runs (10 atoms): 12 s (49 k-points) and 19 s (196 k-points) on 4 vCPUs (AMD EPYC).", "Our DFT code, r²SCAN single point with band energies, 2 runs (10 atoms, 121 k-points): 11 s (bands at 3 k-points) and 28 s (bands at 72 k-points) on 4 vCPUs (AMD EPYC).", "Our DFT code, HSE06 single point with band energies (10 atoms, 100 k-points, bands at 1 k-point): 29 min on 16 vCPUs (AMD EPYC).", "Our DFT code, r²SCAN single point with band energies (10 atoms, 100 k-points, bands at 4 k-points): 9 s on 4 vCPUs (AMD EPYC).", "Our DFT code, r²SCAN DFPT Γ-point phonons, permittivity and Born charges with their ground state (10 atoms, 121 k-points, 800-point k-mesh for the density and further k-points of its own for the field's response): 1.8 min on 16 vCPUs (AMD EPYC).", "pydefect, finite-size charge corrections, 11 runs: 2 to 4 s each on 4 vCPUs (Intel Xeon), summing to 33 s.", "Its runs, timed or not, include those on the perfect crystal, and any on an element, but not those behind its hull of competing phases."]}}